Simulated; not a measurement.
{"formula": "Mo2Pt9Cu", "space_group": "P4/mmm", "property": "magnetic ground state among collinear orders", "method": {"name": "r²SCAN", "program": "dft", "known_error": "On metals with no moment on V to Ni or in an f shell in our tests, it told rightly whether a magnet has a net moment or is an antiferromagnet in 4 of 7, gave moments to 7 of 18 that have no magnetic order, and made weak magnets' moments several times too large. Its competing phases and elements may have used any of our builds. Put on one zero, their energies agreed within 0.13 meV per atom in nine of ten, but about one magnetic run in fifty ended in another state."}, "notes": ["The moments are spins alone, and a site's is that within a sphere whose radius is about 0.4 of its atom's shortest bond.", "A label such as Pt2 counts that element's sites, in the structure's order.", "The values with spin–orbit coupling rest on a further run, with no atom moved and the spins started along c. All the others leave it out.", "r²SCAN can give a metal moments that are too large, or that the real one lacks, and can choose the wrong order."], "caution": "Some of these results are doubtful; see the notes after them.", "structure": {"cell": {"a": 3.924, "c": 11.702}, "sites": [["Mo", "2g", 0, 0, 0.3238], ["Pt", "1c", 0.5, 0.5, 0], ["Pt", "2e", 0, 0.5, 0.5], ["Pt", "2h", 0.5, 0.5, 0.3333], ["Pt", "4i", 0, 0.5, 0.1663], ["Cu", "1a", 0, 0, 0]], "relaxed_in": "r²SCAN", "starting_structure": "a calculated one from the Alexandria database"}, "values": {"magnetic_order": "antiferromagnetic", "kind_of_order_is_decided_in_this_method": false, "net_moment_μB_per_formula_unit": 0.0, "site_moments_μB": {"Mo": [0.82, -0.82], "Pt2": [0.05, -0.05]}, "with_spin_orbit": {"sizes_of_spin_moments_μB": {"Mo": 0.76}}, "without_it_on_the_same_k_points": {"sizes_of_spin_moments_μB": {"Mo": 0.81}}, "list_of_orders": [{"order": "the ground state's order (spins opposed in none of the Mo–Mo pairs at 3.93 Å, none at 4.12 Å and all at 7.57 Å)", "energy_meV_per_magnetic_atom": -4.6}, {"order": "parallel spins", "energy_meV_per_magnetic_atom": 0}, {"order": "spins opposed in none of the Mo–Mo pairs at 3.93 Å, all at 4.12 Å and all at 7.57 Å", "energy_meV_per_magnetic_atom": 10.0}, {"order": "spins opposed in none of the Mo–Mo pairs at 3.93 Å, all at 4.12 Å and none at 7.57 Å", "energy_meV_per_magnetic_atom": 12.8}, {"order": "spins opposed in all of the Mo–Mo pairs at 3.93 Å, all at 4.12 Å and all at 7.57 Å (0.6 μB on Mo)", "energy_meV_per_magnetic_atom": 30}]}, "ground_state": {"method": "r²SCAN", "program": "dft", "energy_above_hull_meV_per_atom": 65}, "notes_on_the_results": {"notes": ["By their coarse meshes of k-points, the list's energies can be several meV off.", "The magnetic order is undecided, since the lowest states are too close to rank with confidence. One of them has a net moment of 1.8 μB per formula unit, and the values are for another. Spins are parallel out to 6.91 Å, and opposed in all of the Mo–Mo pairs at 7.58 Å and in none at 7.85 Å. The spins form (001) layers 4.1 to 7.6 Å apart, two up and two down.", "This is the lowest state found from 14 collinear starts. The list's distances and energies, per Mo, are from rougher runs with fewer k-points, on the structure relaxed from parallel spins. With the two compared states relaxed and with the full k-points, this state lies 3.9 meV per Mo below parallel spins. The list leaves out further states, from +17.7 up."]}}